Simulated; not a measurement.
{"formula": "BaCuO2", "space_group": "Cmcm", "property": "dielectric response", "method": {"name": "PBEsol+U (U = 7 eV on Cu) perturbation theory, at 0 K, in its magnetic order and averaged over that order's domains", "program": "dft", "known_error": "In our tests of PBEsol on magnetic insulators, nearly all with a U, the electronic permittivity was typically 17% above the measured one (17 crystals, whose mean errors ran from 5 to 40%), and the static one typically 15% off, mostly too high, and at worst by about 43% (19, many measured at room temperature)."}, "notes": ["The indices and the reflectance, at normal incidence, hold well below the gap and above the vibrations, and the polarisability is by Clausius and Mossotti's relation. A single permittivity is a mean over directions, and the single index and the reflectance follow from the mean electronic permittivity. The principal indices are listed lowest first, and the birefringence is their spread.", "Tensors have x along a and y in the plane of a and b, and a Born tensor is that of the atom at its site's listed position, with a row for each direction of the field. An element's sites are numbered in the structure's order.", "The listed frequencies are harmonic, at Γ and transverse, with each degenerate set given once. Stability away from Γ wasn't calculated.", "The remaining notes are on the crystal's structure and ground state.", "r²SCAN can choose the wrong magnetic order, or give one to a crystal that really has none."], "caution": "Some of these results are doubtful; see the notes after them.", "values": {"static_permittivity": 16.4, "electronic_permittivity": 7.27, "ionic_permittivity": 9.12, "refractive_index": 2.7, "principal_refractive_indices": [1.977, 2.375, 3.5], "birefringence": 1.524, "reflectance_below_the_gap": 0.211, "electronic_polarisability_Å3_per_formula_unit": 10.4, "static_permittivity_tensor": [[15.3, 0, 0], [0, 11.6, 0], [0, 0, 22.2]], "electronic_permittivity_tensor": [[3.91, 0, 0], [0, 5.64, 0], [0, 0, 12.3]], "born_charges_e": [{"site": "Ba", "mean": 2.8, "tensor": [[3.01, 0, 0], [0, 2.99, 0], [0, 0, 2.39]]}, {"site": "Cu", "mean": 1.57, "tensor": [[0.19, 0, 0], [0, 1.79, 0], [0, 0, 2.74]]}, {"site": "O1", "mean": -2.37, "tensor": [[-2.04, 0, 0], [0, -2.97, 0], [0, 0, -2.09]]}, {"site": "O2", "mean": -2.0, "tensor": [[-1.17, 0, 0], [0, -1.8, 0], [0, 0, -3.04]]}], "infrared_active_frequencies_cm-1": [112, 125, 152, 157, 260, 278, 421, 478, 549], "permittivity_that_each_adds": [1.34, 2.51, 0.66, 1.21, 1.02, 0.64, 0.96, 0.58, 0.19], "other_optical_frequencies_cm-1": [65, 82, 121, 137, 183, 194, 222, 227, 269, 487, 500, 533], "highest_polar_longitudinal_frequency_cm-1": 608}, "structure": {"cell": {"a": 3.963, "b": 16.542, "c": 4.019}, "sites": [["Ba", "4c", 0, 0.1643, 0.25], ["Cu", "4c", 0, 0.4391, 0.25], ["O", "4c", 0, 0.3249, 0.25], ["O", "4c", 0, 0.5524, 0.25]], "relaxed_in": "r²SCAN", "starting_structure": "a calculated one from the Materials Project"}, "ground_state": {"method": "r²SCAN", "program": "dft", "energy_above_hull_meV_per_atom": 0, "magnetic_order": "antiferromagnetic"}, "notes_on_the_results": {"notes": ["Perturbation theory here doesn't take r²SCAN with spin, so the crystal was relaxed again in PBEsol+U, with a U of 7 eV on Cu. These results are for that crystal, and the structure that is given is the one from which it began. The new cell is 1.9% smaller, and its gap on the k-mesh is 1.18 eV.", "Of the 9.12 that the ions add to the mean permittivity, 2.51 comes from the vibration at 125 cm⁻¹ (kinetic energy 41% Cu, 38% Ba and 21% O), 1.34 from that at 112 cm⁻¹ (45% Cu, 40% Ba and 15% O) and 1.21 from that at 157 cm⁻¹ (42% Cu, 41% Ba and 17% O). The polar vibrations' mean frequency, weighted by what each adds and taken over inverse squares, is 156 cm⁻¹.", "The lowest optical vibration's kinetic energy is 62% Ba, 21% Cu and 16% O, and the highest one's 80% O and 20% Cu.", "With so narrow a gap the electronic permittivity can be far off.", "Whether it has a gap depends on its magnetic state, since it is a metal in at least one other that was tried.", "The structure's symmetry forbids piezoelectricity.", "A separate calculation in HSE06, on the structure that is given, gave a mean electronic permittivity of 4.34. HSE06 was usually the nearer to measurement in our tests on magnets, so this record's electronic permittivity and indices may be too high by more than its known error says. But with so narrow a gap HSE06's can be far off too.", "The remaining notes are on the crystal's structure and ground state.", "Without a U, the gap in r²SCAN of a compound with moments on an open d shell can be several times too narrow."]}, "run_times": {"this_property": ["PBEsol+U single point, 4 runs (16 atoms, spin-polarised): from 10 s (25 k-points, light settings) to 25 s (40 k-points) on 4 vCPUs (Intel Xeon), summing to 71 s.", "PBEsol+U single point (16 atoms, 150 k-points, spin-polarised): 21 s on 16 vCPUs (AMD EPYC).", "PBEsol+U search for the lowest filling of the orbitals, 2 runs (16 atoms, 10 k-points, spin-polarised, light settings): 9 to 11 s each on 4 vCPUs (Intel Xeon).", "PBEsol+U relaxation (16 atoms, 40 k-points, spin-polarised, 8 steps): 64 s on 16 vCPUs (AMD EPYC).", "PBEsol+U single point with band energies, 3 runs (16 atoms, 150 k-points, spin-polarised): from 13 s (bands at 21 k-points) to 33 s (bands at 98 k-points) on 16 vCPUs, summing to 74 s.", "PBEsol+U DFPT Γ-point phonons, permittivity and Born charges with their ground state (16 atoms, 80 k-points, spin-polarised): 72 min on 16 vCPUs (Intel Xeon).", "Together these used 20 vCPU-hours."]}}